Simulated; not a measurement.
{"formula": "LaPdAg", "space_group": "P-62m", "property": "Bader charges", "method": {"name": "r²SCAN, with Bader's analysis of the density", "program": "our DFT code", "known_error": "In our tests on over 100 crystals, our DFT code's and VASP's mean charges of an element differed by 0.01 e in the median, and by about 0.3 e at most, in perchlorates, where our DFT code's match a calculation with all the electrons."}, "notes": ["Sites are numbered by element in the order of the structure's list, and are given only where an element's atoms differ by 0.05 e or more.", "A Bader charge is not an oxidation state: in a salt it's usually smaller, and in an alloy it also counts how the atoms share the space.", "Our own script averages the atoms' charges, and gives any maximum of the density on a bond between two like atoms of a non-metal or metalloid to those atoms.", "Electrons between the atoms, as in an electride, count as an atom's unless the density has a maximum there."], "caution": "The crystal's structure or ground state is in some doubt; see the notes after the results.", "structure": {"cell": {"a": 7.618, "c": 4.088}, "sites": [["La", "3f", 0.4001, 0, 0], ["Pd", "1a", 0, 0, 0], ["Pd", "2d", "1/3", "2/3", 0.5], ["Ag", "3g", 0.7519, 0, 0.5]], "relaxed_in": "r²SCAN", "starting_structure": "a calculated one from the Alexandria database"}, "values": {"mean_charges_e": {"La": 1.5, "Pd": -1.0, "Ag": -0.49}, "charges_of_unlike_sites_e": {"Pd1": -0.68, "Pd2": -1.17}, "mean_basin_volumes_Å3": {"La": 22.3, "Pd": 23.5, "Ag": 22.7}}, "ground_state": {"method": "r²SCAN", "program": "our DFT code", "energy_above_hull_meV_per_atom": 13, "magnetic_order": "none"}, "notes_on_the_results": {"notes": ["The remaining notes are on the crystal's structure and ground state.", "The crystal lies 13 meV per atom above another structure of this formula, one built by analogy with a form of PrPdGa, in space group Pnma."]}, "run_times": {"this_property": ["Our DFT code, r²SCAN single point with Bader charges (9 atoms, 588 k-points): 47 s on 4 vCPUs (AMD EPYC)."]}}